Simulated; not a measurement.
{"formula": "Pd8Bi2Sb", "space_group": "Immm", "property": "electric field gradients and quadrupole couplings", "method": {"name": "r²SCAN", "program": "our DFT code", "known_error": "In our tests on 74 crystals, 83 quadrupole couplings of various elements lay typically 10% from the measured ones, and within 25% four times in five, though small ones can be far off."}, "notes": ["The gradients are for atoms at rest. Vzz is the tensor's principal value of largest size. A coupling is the size of eQVzz/h, for the isotope's tabulated quadrupole moment Q (Stone, IAEA, INDC(NDS)-0833, 2021, and for Bi arXiv:2503.19488). A site's number counts its element's sites in the structure's order. The gradients are calculated with harder PAW data than usual, which can change the gradients at elements other than Bi by about a tenth.", "Spin–orbit coupling is left out, which can move the gradients at and beside Bi and Sb. In our tests it moved some heavy elements' by next to nothing, and Bi's in Bi₂Se₃ by over half."], "caution": "Some of these results are doubtful; see the notes after them.", "structure": {"cell": {"a": 4.031, "b": 8.109, "c": 12.008}, "sites": [["Pd", "4g", 0, 0.2388, 0], ["Pd", "4i", 0, 0, 0.1723], ["Pd", "8l", 0, 0.2527, 0.3368], ["Bi", "4j", 0.5, 0, 0.3454], ["Sb", "2b", 0, 0.5, 0.5]], "relaxed_in": "r²SCAN", "starting_structure": "a calculated one from the Alexandria database"}, "values": {"sites": {"Pd1": {"Vzz_1e21_V_per_m2": 5.61, "asymmetry": 0.72, "isotope": "105Pd", "quadrupole_coupling_size_MHz": 89.6, "highest_NQR_line_MHz": 24.8}, "Pd2": {"Vzz_1e21_V_per_m2": -6.97, "asymmetry": 0.12, "isotope": "105Pd", "quadrupole_coupling_size_MHz": 111, "highest_NQR_line_MHz": 33.3}, "Pd3": {"Vzz_1e21_V_per_m2": 3.77, "asymmetry": 0.28, "isotope": "105Pd", "quadrupole_coupling_size_MHz": 60.1, "highest_NQR_line_MHz": 17.8}, "Bi": {"Vzz_1e21_V_per_m2": -16.7, "asymmetry": 0.4, "Vzz_axis": "along b", "isotope": "209Bi", "quadrupole_coupling_size_MHz": 170, "highest_NQR_line_MHz": 28.0}, "Sb": {"Vzz_1e21_V_per_m2": -5.77, "asymmetry": 0.47, "isotope": "121Sb", "quadrupole_coupling_size_MHz": 75.7, "highest_NQR_line_MHz": 21.8}}}, "ground_state": {"method": "r²SCAN", "program": "our DFT code", "energy_above_hull_meV_per_atom": 37, "magnetic_order": "none"}, "notes_on_the_results": {"notes": ["By Löwdin's projections, Bi's p orbital along the axis of Vzz holds 1.10 electrons, and the two across it 1.01 each on average. These counts move charge from anions to cations, so they compare only between sites with like neighbours, and to about 0.03 electron. In our tests an imbalance of under 0.2 electron followed the gradient poorly.", "The gradient at Pd1, Pd2 and Pd3 is what is left of large parts that cancel. In our repeats of gradients over 0.3 × 10²¹ V/m² that passed our other checks, our DFT code's and VASP's sizes differed by over a quarter at 3 of 36 sites of Pd and 12 of 55 of Pt.", "At Pd1, Pd2, Pd3 and Sb, a coarser mesh of k-points may change the gradient by up to a quarter, or by 0.04 × 10²¹ V/m² where it is small.", "The remaining notes are on the crystal's structure and ground state.", "Another structure of this formula, one from Alexandria in space group C2/m, lies 9 meV per atom below the crystal."]}, "run_times": {"this_property": ["Our DFT code, r²SCAN single point with electric field gradients (11 atoms, 1,080 k-points, 800 eV cutoff): 72 s on 16 vCPUs (Intel Xeon).", "Our DFT code, r²SCAN single point with electric field gradients (11 atoms, 432 k-points, 800 eV cutoff): 92 s on 4 vCPUs (Intel Xeon).", "Our DFT code, r²SCAN single point (11 atoms, 432 k-points): 64 s on 4 vCPUs (Intel Xeon).", "Together these used 30 vCPU-minutes."]}}